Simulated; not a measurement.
{"formula": "HgAl2Se4", "space_group": "I-4", "property": "electronic permittivity and Born charges", "method": {"name": "HSE06 perturbation theory, with the ions held, on the structure from r²SCAN", "program": "dft", "known_error": "In our tests of HSE06 on 19 crystals without moments, the electronic permittivity was typically 2% from the measured one, and at worst 35% too low."}, "notes": ["The indices and the reflectance, at normal incidence, hold well below the gap and above the vibrations, and the polarisability is by Clausius and Mossotti's relation. A single permittivity is a mean over directions, and the single index and the reflectance follow from the mean electronic permittivity. The principal indices are listed lowest first, and the birefringence is their spread.", "Tensors have x along a and y in the plane of a and b, and a Born tensor is that of the atom at its site's listed position, with a row for each direction of the field. An element's sites are numbered in the structure's order.", "The structure's stability wasn't tested in HSE06.", "The values leave out spin–orbit coupling.", "The remaining notes are on the crystal's structure and ground state.", "The gap in r²SCAN is typically 20 to 30% too narrow, by our tests.", "With spin–orbit coupling a gap in r²SCAN is usually too narrow, so it needn't be nearer the real one than the gap without."], "caution": "The crystal's structure or ground state is in some doubt; see the notes after the results.", "values": {"electronic_permittivity": 6.12, "refractive_index": 2.47, "principal_refractive_indices": [2.424, 2.499, 2.499], "birefringence": 0.075, "reflectance_below_the_gap": 0.18, "electronic_polarisability_Å3_per_formula_unit": 27.5, "electronic_permittivity_tensor": [[6.24, 0, 0], [0, 6.24, 0], [0, 0, 5.88]], "born_charges_e": [{"site": "Hg", "mean": 2.59, "tensor": [[2.76, -0.24, 0], [0.24, 2.76, 0], [0, 0, 2.25]]}, {"site": "Al1", "mean": 2.56, "tensor": [[2.74, 0.48, 0], [-0.48, 2.74, 0], [0, 0, 2.2]]}, {"site": "Al2", "mean": 2.51, "tensor": [[2.27, 0.23, 0], [-0.23, 2.27, 0], [0, 0, 2.98]]}, {"site": "Se", "mean": -1.92, "tensor": [[-2.03, -0.61, -0.53], [-0.38, -1.86, 0.29], [-0.49, 0.49, -1.86]]}]}, "structure": {"cell": {"a": 5.811, "c": 10.819}, "sites": [["Hg", "2a", 0, 0, 0], ["Al", "2b", 0, 0, 0.5], ["Al", "2c", 0, 0.5, 0.25], ["Se", "8g", 0.2279, 0.2307, 0.6377]], "relaxed_in": "r²SCAN", "starting_structure": "a measured one from the Crystallography Open Database"}, "ground_state": {"method": "r²SCAN", "program": "dft", "energy_above_hull_meV_per_atom": 0, "magnetic_order": "none"}, "notes_on_the_results": {"notes": ["The remaining notes are on the crystal's structure and ground state.", "Learned potentials relaxed some other structures of this formula and put them higher, and DFT didn't calculate them, so one may still be lower."]}, "run_times": {"this_property": ["HSE06 single point (7 atoms, 3×3×3 k-mesh): 9 s on 16 vCPUs (AMD EPYC).", "HSE06 DFPT permittivity and Born charges with their ground state (7 atoms, 3×3×3 k-mesh, 4×4×4 k-mesh for the field's response in a reduced basis, 8×8×8 k-mesh for the sum of the electric susceptibility, 2×2×2 k-mesh for the exact exchange in that response): 5.5 min on 32 vCPUs (AMD EPYC).", "Together these used 3.0 vCPU-hours."]}}